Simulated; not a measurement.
{"formula": "La2Mn3CuGe4", "space_group": "P-4m2", "property": "relaxed structure and formation energy", "method": {"name": "r²SCAN", "program": "dft", "known_error": "On magnetic metals in our tests, it missed measured formation enthalpies by 0.08 eV per atom and volumes by 2% on average. Its competing phases and elements may have used any of our builds. Put on one zero, their energies agreed within 0.13 meV per atom in nine of ten, but about one magnetic run in fifty ended in another state."}, "notes": ["A learned potential took the relaxation's first steps, and DFT finished it. No distortion of lower symmetry was looked for, except any that an order of spins or orbitals brings, so the crystal may be unstable against one.", "The hull is built from a list of measured and predicted phases of these elements, in the same method. Most of those were relaxed by a learned potential and then loosely by DFT, which in a few left the potential's cell as it was.", "In our tests the cohesive energies of 22 transition metals missed by 0.4 eV per atom on average, and a compound carries its elements' errors in proportion.", "The states at the Fermi level are averaged over about 0.1 eV.", "A label such as Mn1 counts that element's sites, in the structure's order.", "The formation energy is relative to double hcp La, antiferromagnetic δ-Mn (lower in r²SCAN than its usual form), fcc Cu and diamond Ge.", "Our list of phases has no other structure of this formula, so none was compared.", "The relaxed crystal is itself among the listed phases, one from the Materials Project.", "r²SCAN can give a metal moments that are too large, or that the real one lacks, and can choose the wrong order."], "caution": "Some of these results are doubtful; see the notes after them.", "values": {"formation_energy_eV_per_atom": -0.625, "energy_above_hull_meV_per_atom": 15, "cohesive_energy_eV_per_atom": 4.32, "band_gap_eV": 0.0, "states_at_fermi_level_per_eV_per_atom": 0.53, "unenhanced_sommerfeld_coefficient_mJ_per_K2_per_mol_of_atoms": 1.26, "density_g_per_cm3": 6.84, "volume_Å3_per_atom": 19.35, "magnetic_order": "antiferromagnetic", "kind_of_order_is_decided_in_this_method": false, "net_moment_μB_per_formula_unit": 0.0, "dimensions_of_bonding": 3, "is_polar": false, "nearest_neighbours_Å": {"Cu–Ge": 2.5, "Mn–Ge": 2.5, "La–Ge": 3.26}, "neighbours": {"La": "8 Ge (4 at 3.26 and 4 at 3.27 Å), 6 Mn (2 at 3.39 and 4 at 3.48 Å) and 2 Cu at 3.39 Å", "Mn1 and Mn2": "4 Ge at 2.56 Å, 4 Mn at 2.99 Å and 4 La at 3.48 Å", "Mn3": "4 Ge at 2.50 Å, 4 Cu at 2.99 Å and 4 La at 3.39 Å", "Cu": "4 Ge at 2.50 Å, 4 Mn at 2.99 Å and 4 La at 3.39 Å", "Ge1": "2 Mn at 2.50 Å, 2 Cu at 2.50 Å, 1 Ge at 2.63 Å and 4 La at 3.26 Å", "Ge2": "4 Mn at 2.56 Å, 1 Ge at 2.63 Å and 4 La at 3.27 Å"}, "lowest_mixture_of_other_formulas": [{"formula": "LaMn2Ge2", "space_group": "I4/mmm", "share_of_atoms": 0.75, "formation_energy_eV_per_atom": -0.653, "structure_is_from": "the Materials Project"}, {"formula": "LaCu2Ge2", "space_group": "I4/mmm", "share_of_atoms": 0.25, "formation_energy_eV_per_atom": -0.601, "structure_is_from": "the Materials Project"}], "energy_above_that_mixture_meV_per_atom": 15}, "structure": {"cell": {"a": 4.229, "c": 10.821}, "sites": [["La", "2g", 0, 0.5, 0.2557], ["Mn", "1a", 0, 0, 0], ["Mn", "1b", 0.5, 0.5, 0], ["Mn", "1c", 0.5, 0.5, 0.5], ["Cu", "1d", 0, 0, 0.5], ["Ge", "2g", 0, 0.5, 0.6233], ["Ge", "2g", 0, 0.5, 0.8665]], "relaxed_in": "r²SCAN", "before_relaxation": {"source": "a calculated one from the Materials Project", "space_group": "P-4m2", "cell": {"a": 4.146, "c": 10.808}, "sites": [["La", "2g", 0, 0.5, 0.2507], ["Mn", "1a", 0, 0, 0], ["Mn", "1b", 0.5, 0.5, 0], ["Mn", "1c", 0.5, 0.5, 0.5], ["Cu", "1d", 0, 0, 0.5], ["Ge", "2g", 0, 0.5, 0.6281], ["Ge", "2g", 0, 0.5, 0.8764]]}}, "notes_on_the_results": {"notes": ["The magnetic order is undecided, since the lowest states are too close to rank with confidence.", "In its magnetic order, a distortion shifts atoms by up to 0.04 Å, which is averaged out in the structure that is given."]}, "run_times": {"relaxation_and_ground_state": ["The learned potential PET-OMat, first guess at the structure, which DFT may not use (10 atoms): 14 s on 4 vCPUs (Intel Xeon).", "r²SCAN single point, 8 runs (spin-polarised): from 17 s (10 atoms, 256 k-points, light settings) to 2.6 min (20 atoms, 128 k-points, light settings) on 4 vCPUs, summing to 6.8 min.", "r²SCAN single point, 6 runs (20 atoms, spin-polarised): from 33 s to 89 s (both of those: 128 k-points, light settings) on 16 vCPUs, summing to 5.8 min.", "r²SCAN single point, 4 runs (20 atoms, 128 k-points, spin-polarised, light settings): 4 to 5 s each on one H100 GPU, summing to 17 s.", "r²SCAN relaxation, 3 runs (spin-polarised): from 34 s (10 atoms, 196 k-points, 5 steps) to 4.5 min (20 atoms, 98 k-points, 5 steps) on 4 vCPUs, summing to 6.2 min.", "r²SCAN single point with band energies (20 atoms, 288 k-points, bands at 122 k-points, spin-polarised): 9 s on one H100 GPU.", "Together these used 2.4 vCPU-hours and 25 s of an H100."]}}